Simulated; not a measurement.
{"formula": "ZnSe", "space_group": "P6_3mc", "property": "barrier to an ion's migration", "of": {"ion": "Zn", "charge": 2, "mechanism": "vacancy", "path": "the easiest"}, "method": {"name": "r²SCAN in a supercell, on paths from nudged elastic bands in the learned potential PET-MAD", "program": "The DFT code, with UPET 0.3.1 and ASE 3.30 for the paths", "known_error": "For doubly charged ions in crystals without moments we have compared only four barriers with measurements, which plain r²SCAN missed by 0.1 to 0.3 eV, three of them too low."}, "notes": ["The barrier is the least energy, above the lowest form of one isolated vacancy, at which the hops that were found join into an endless path. The energy to make the vacancy, its binding to other defects, and zero-point motion are left out.", "The supercell has 48 atoms and repeats every 10.4 Å, with the crystal's lattice held. The vacancy is made by removing Zn²⁺, against a uniform background charge, so no polaron goes with it.", "The potential's own figures and the size corrections come from structures that the learned potential PET-MAD relaxed and DFT didn't. The potential was trained on r²SCAN, and has no notion of charge.", "Each energy has its own size correction, for the strain between the defect and its periodic copies, which the potential finds in a cell of 192 atoms. By a sum over point charges, the charge's interaction with its copies makes the barrier too high by about 0.9 eV divided by the static permittivity, which wasn't calculated.", "The search follows a limited number of forms and hops, and can miss a lower path.", "Fixed settings of the search for hops, unless a run says otherwise: BFGS relaxes the defect's forms to 0.015 eV/Å or for 150 steps, whichever comes first. Each hop is first relaxed halfway along, in up to 5 of the roomiest ways past the atoms in between. Only hops that may bear on a barrier, and a few more, get a band, by one of those ways. Another way gets one only if its middle lies below that band's top, so a lower way can be missed. A band starts with 5 to 9 images between its ends, and has springs of 1 eV/Å² and the improved tangent. FIRE moves it to 0.3 eV/Å or for 25 steps, and then, with its top image climbing and looser limits for the others, to 0.04 eV/Å or for 80 steps. A band that passes a resting place is split there. A top image that hasn't settled is then moved on its own, by BFGS. A hop is given up if its ends relax to other places, if over 0.12 eV/Å is left on its top image, or if an atom jumps over 2.2 Å between images. In a larger cell BFGS relaxes each form and saddle to 0.01 eV/Å or for 110 steps, with a saddle kept from moving along its band. Any band still running 120 minutes into the search is stopped, and so is any relaxation at 180 minutes.", "Fixed settings of DFT's correction of a hop: it takes up to 10 quasi-Newton steps, which start from the potential's force constants and move no atom over 0.2 Å. They end once the next is predicted to change the energy by under 0.02 eV, or 0.06 after the last that is allowed, and that change is added. A saddle whose first forces reach 0.15 eV/Å (rms) is also tested by a step off it, if any step is left.", "The remaining notes are on the crystal's structure and ground state.", "The gap in r²SCAN is typically 20 to 30% too narrow, by our tests."], "structure": {"cell": {"a": 4, "c": 6.57}, "sites": [["Zn", "2b", "1/3", "2/3", 0], ["Se", "2b", "1/3", "2/3", 0.374]], "relaxed_in": "r²SCAN", "starting_structure": "a measured one from the Crystallography Open Database"}, "values": {"barrier_eV": 1.26, "path_crosses_the_crystal": "in all three directions", "hops_calculated_in_DFT": [{"between": "two Zn sites", "length_Å": 4.02, "saddle_above_the_lowest_form_eV": 1.26}, {"between": "two Zn sites", "length_Å": 4.0, "direction": "along a", "saddle_above_the_lowest_form_eV": 1.26}], "neighbours_of_the_moving_ion": {"at_the_limiting_saddle": "2 Se at 2.26 to 2.32 Å, 2 more Se at 2.97 to 3.09 Å and 2 Zn at 3.24 to 3.28 Å", "nearest_other_atom_there": "Se at 3.60 Å", "nearest_Se_there_had_they_not_moved": "1.93 to 2.16 Å", "nearest_Se_when_it_is_on_its_lattice_site": "4 at 2.45 Å"}, "size_correction_in_the_barrier_eV": -0.03, "by_the_learned_potential_alone": {"barrier_eV": 1.2, "energies_along_the_limiting_hop_without_size_correction_eV": [0.0, 0.22, 0.87, 1.23, 1.03, 0.71, 0.4, 0.13, 0.0], "limiting_hop_bows_by_Å": 0.7}}, "ground_state": {"method": "r²SCAN", "program": "dft", "energy_above_hull_meV_per_atom": 0, "magnetic_order": "none"}, "notes_on_the_results": {"notes": ["For the vacancy, DFT's energy is that of a structure which the potential relaxed and DFT didn't, since DFT's forces on it were already small.", "On the potential's vacancy and saddle, r²SCAN found forces of 0.07 eV/Å (rms). Relaxing the saddle in r²SCAN moved atoms by up to 0.13 Å. That took 1 step for the saddle.", "Of 3 candidate hops, the potential has a finished band for 2. Those with no finished band include one of 5.67 Å, whose roughly relaxed middle lies at 2.26 eV.", "In the supercell the potential has 1.23 eV for the saddle that limits its own easiest path, and on the same structures, with no atom moved, a second potential, PET-OMat, has 1.26 eV."]}, "run_times": {"this_property": ["The learned potential PET-MAD, relaxations and nudged elastic bands for a vacancy's hops, then single points of the smaller cell in PET-OMat (47 atoms, at least 2 paths, minima and saddles relaxed again with 191 atoms): 60 s on 16 vCPUs (AMD EPYC).", "The learned potential PET-MAD, finite-difference Hessian to precondition DFT's steps, 3 runs (47 atoms): 24 to 26 s each on 4 vCPUs (Intel Xeon), summing to 76 s.", "r²SCAN single point, 5 runs (47 atoms, 1 k-point, charged cell): 25 to 30 s each on 4 vCPUs (AMD EPYC), summing to 2.2 min.", "Together these used 30 vCPU-minutes."]}}